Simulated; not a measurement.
{"formula": "BaLaMnO4", "space_group": "Pnma", "property": "electric field gradients and quadrupole couplings", "method": {"name": "r²SCAN+U (U = 1.7 eV on Mn)", "program": "dft", "known_error": "In our tests on 74 crystals, none a known magnet or with a U, 83 quadrupole couplings lay typically 10% from the measured ones, but small ones can be far off, and in four salts with nearly degenerate d orbitals Fe's Mössbauer splittings were mostly 1.6 to 3 times too large."}, "notes": ["The gradients are for atoms at rest. Vzz is the tensor's principal value of largest size. A coupling is the size of eQVzz/h, for the isotope's tabulated quadrupole moment Q (Stone, IAEA, INDC(NDS)-0833, 2021). A site's number counts its element's sites in the structure's order.", "The gradients are those of the magnetic state, whose order, uneven filling of the orbitals or slight distortion can give a site a gradient or an asymmetry that the structure's symmetry forbids. Where it makes a site's atoms differ, the largest is given. An NQR line leaves out the hyperfine field of that order, which would split it.", "The remaining notes are on the crystal's structure and ground state.", "In our tests on oxides, the gap in r²SCAN with a U missed measured ones by 0.5 eV on average, and was about as often too wide as too narrow.", "r²SCAN+U can choose the wrong magnetic order, or give one to a crystal that really has none."], "caution": "The crystal's structure or ground state is in some doubt; see the notes after the results.", "values": {"sites": {"Ba": {"Vzz_1e21_V_per_m2": 8.45, "asymmetry": 0.02, "isotope": "137Ba", "quadrupole_coupling_size_MHz": 48.2, "highest_NQR_line_MHz": 24.1}, "La": {"Vzz_1e21_V_per_m2": 9.74, "asymmetry": 0.1, "isotope": "139La", "quadrupole_coupling_size_MHz": 48.5, "highest_NQR_line_MHz": 10.4}, "Mn": {"Vzz_1e21_V_per_m2": -3.56, "asymmetry": 0.3, "Vzz_axis": "towards a neighbouring O", "isotope": "55Mn", "quadrupole_coupling_size_MHz": 28.4, "highest_NQR_line_MHz": 8.38}, "O1": {"Vzz_1e21_V_per_m2": 6.83, "asymmetry": 0.41, "isotope": "17O", "quadrupole_coupling_size_MHz": 4.23, "highest_NQR_line_MHz": 1.23}, "O2": {"Vzz_1e21_V_per_m2": 1.64, "asymmetry": 0.07, "isotope": "17O", "quadrupole_coupling_size_MHz": 1.01, "highest_NQR_line_MHz": 0.303}, "O3": {"Vzz_1e21_V_per_m2": 4.87, "asymmetry": 0.49, "isotope": "17O", "quadrupole_coupling_size_MHz": 3.01, "highest_NQR_line_MHz": 0.866}}}, "structure": {"cell": {"a": 6.965, "b": 5.745, "c": 10.289}, "sites": [["Ba", "4c", 0.1559, 0.25, 0.4249], ["La", "4c", 0.0087, 0.25, 0.7911], ["Mn", "4c", 0.1683, 0.25, 0.0778], ["O", "4a", 0, 0, 0], ["O", "4c", 0.3453, 0.25, 0.9183], ["O", "8d", 0.2214, 0.5198, 0.6827]], "relaxed_in": "r²SCAN+U (U = 1.7 eV on Mn)", "starting_structure": "a guess, made by putting other elements into another crystal's structure, and relaxing or resizing it with learned potentials"}, "ground_state": {"method": "r²SCAN+U", "program": "dft", "energy_above_hull_meV_per_atom": 0, "magnetic_order": "antiferromagnetic"}, "notes_on_the_results": {"notes": ["By Löwdin's projections, Mn's d orbitals hold 5.10 electrons, and dxy + dx²−y² − (dxz + dyz)/2 − dz² is −0.32, with z along the axis of Vzz. These counts move charge from anions to cations, so they compare only between sites with like neighbours, and to about 0.03 electron. A positive imbalance makes Vzz more positive, but uneven p orbitals, which aren't counted, often outweigh it.", "The remaining notes are on the crystal's structure and ground state.", "In rougher runs, whose k-points may differ, another magnetic order lies only 1.7 meV per Mn above the one that is given, and has a gap in r²SCAN+U that is about 0.4 eV narrower.", "The electrons with a U may settle in several states, and this is the lowest that a search found in this cell."]}, "run_times": {"this_property": ["r²SCAN+U single point with electric field gradients (28 atoms, 96 k-points, spin-polarised): 54 s on 16 vCPUs (AMD EPYC).", "r²SCAN+U single point (28 atoms, 96 k-points, spin-polarised): 68 s on 16 vCPUs (AMD EPYC).", "Together these used 33 vCPU-minutes."]}}